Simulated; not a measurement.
{"formula": "Mg2GeSe4", "space_group": "Pnma", "property": "the gap and the moments in a hybrid functional", "method": {"name": "a hybrid functional, starting from the crystal as relaxed in r²SCAN", "program": "dft", "settings": {"hybrid": "r2SCAN0"}, "run_in": "r²SCAN0", "as_run": ["The DFT code calculated the crystal as relaxed in r²SCAN, with no atom moved, in r²SCAN0, which has 25% exact exchange at every range, with the rest of exchange and correlation from r²SCAN."], "in_general": "Bands and any moments are made self-consistent in the hybrid from the ground state's magnetic order, with atoms held and without spin–orbit coupling. The less a crystal screens, the more exact exchange it needs. In our tests against 125 nonmagnetic solids' measured gaps, HSE06 was mostly nearer where PBE0 gave under 5 eV, which averaged 0.5 too wide. PBE0 was nearer above. Beyond 6.5 eV both fell short. The DFT code gives the levels and the moments, and our own scripts find the band edges among them."}, "notes": ["The DFT code calculated the crystal as relaxed in r²SCAN, with no atom moved, in r²SCAN0, which has 25% exact exchange at every range, with the rest of exchange and correlation from r²SCAN."], "structure": {"cell": {"a": 13.503, "b": 7.856, "c": 6.341}, "sites": [["Mg", "4a", 0, 0, 0], ["Mg", "4c", 0.2312, 0.25, 0.4968], ["Ge", "4c", 0.4116, 0.25, 0.9108], ["Se", "4c", 0.0709, 0.25, 0.748], ["Se", "4c", 0.4073, 0.25, 0.2787], ["Se", "8d", 0.168, 0.5157, 0.2458]], "relaxed_in": "r²SCAN", "starting_structure": "a calculated one from the Materials Project"}, "values": {"band_gap_by_r²SCAN0_in_eV": 3.33}, "notes_on_the_results": {"notes": ["Band gap (r²SCAN0): 3.33 eV, indirect, from Γ to a point near k = (0, 0, 0.33). The least direct gap is 3.46 eV, at a point near k = (0, 0, 0.3). r²SCAN's own gap is 1.87 eV, and its least direct gap is 2.02 eV. Here k is in the reciprocal axes of the conventional cell."]}, "run_times": {"this_calculation": ["r²SCAN0 single point with band energies (28 atoms, 18 k-points, bands at 7 k-points): 39 s on 32 vCPUs (AMD EPYC)."]}}